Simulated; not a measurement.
{"what": "Modifying a surface, as before an etch: added HF, on hydroxylated monoclinic ZrO₂(001), with 7.5 bridging OH per nm²", "coverage": "4 HF molecules in the cell, which is 3.7 per nm², or 1 for each (1×1) cell of the unreconstructed face", "series": "The coverage changes, through 1, 2, 4, 6 and 8 in the cell.", "method": "Plane-wave PAW DFT in our DFT code, with a smooth cutoff centred on 570 eV, a Γ-centred 2×2 mesh, a dipole correction, and Gaussian smearing of 0.02 eV, extrapolated to zero. Slabs and gases were relaxed in r²SCAN+rVV10. RPBE, rev-vdW-DF2 and HSE06 are single points on the r²SCAN+rVV10 structures and lattice, and of those only rev-vdW-DF2 has dispersion. The cell keeps the untreated lattice, so a modified layer can be strained. Energies have no zero-point, thermal or spin–orbit terms, and none is a barrier. Each slab's energy had a search for lower electronic states, spin-polarised ones included (a lighter one in HSE06). Each gas is the lowest of a few shapes, in each functional's own lowest spin, which needn't be the measured ground state.", "starting_surface": "Zr₃₂H₁₆O₇₂, over 107.3 Å². The slab was cut from the bulk crystal, with 4 trilayers, of which the lowest is held. Water was split on it, at places that were sought with the learned potential PET-MAD and ranked in r²SCAN+rVV10. Its back has the same ending, which is held too.", "search": "Basin hopping with short anneals, on the learned potentials PET-MAD-XS and PET-MAD-S (1.6), which have no spin, tried 10,035 structures, with the added atoms on the surface, in its bonds and beneath it. The lowest structures on like materials, at a lower coverage (repeated at other sites) and with other added elements were also tried here, first on a learned potential. The surface's own atoms could move, but none was added or lost. A structure didn't count if a molecule had come off (but for a hydride that hydrogen bonds hold), if two like added atoms had bonded, if one lay among the held atoms, or if it stood over 6 Å above the starting top. DFT calculated 16 of them and relaxed 9, with PET-MAD-S choosing the optimiser's steps. The lowest in this cell needn't be the real surface's form, nor one that it can reach.", "known_errors": "This surface's values haven't been checked against measurements. On elemental metals, r²SCAN+rVV10 overbound 14 measured adatoms by a mean 12% of their bonds (0.41 eV), and RPBE erred by 5%. Against nine measured enthalpies of reactions among main-group gases, the bare electronic energies were off by a mean 2% (0.16 eV) in r²SCAN+rVV10, 8% in RPBE, 5% in rev-vdW-DF2 and 2% in HSE06. Against four of tungsten's fluorides, which also lack spin–orbit coupling, r²SCAN+rVV10 overbound by a mean 7% (0.9 eV). Removal energies haven't been checked against measurements, and aren't etch rates. They can jump by several eV between coverages, with how well the hole heals. Of about 1,600 whose remaining atoms another calculation also reached, a fifth were over 10% lower with the rest in its lowest known form. RPBE's removal energies can be far below the others'. In one test each on Si, TiN and HfO₂, relaxing the slabs in RPBE at its own volume raised them by 1, 5 and 19% (up to 0.65 eV), which closed under a fifth of that difference. A second search, twice as hard and from another seed, ended over 0.05 eV a cell above or below the first in 3 of 78 plain overlayers, and in 33 of 76 rebuilt layers. Those 33 differed by a median 3% of the mean reaction energy (0.04 eV), and four by over 10%. On the same structures and one k-point, VASP differed from our DFT code by a mean 0.7% in both 173 reaction energies (0.01 eV) and 100 removal energies (0.03 eV).", "lowest_structure_in_r²SCAN+rVV10": "The added atoms lie on the surface, and break none of its back bonds. Still whole: 0 of the 4 HF.", "reaction_energies_eV (negative is downhill)": [{"reaction": "HF(g) → HF(surface, split or whole)", "mean_from_the_starting_surface": {"r²SCAN+rVV10": -1.55, "RPBE": -0.8, "rev-vdW-DF2": -1.32, "HSE06": -1.26}, "methods_on_its_sign": "they agree", "mean_from_2_to_4_in_the_cell": {"r²SCAN+rVV10": -1.45, "RPBE": -0.76, "rev-vdW-DF2": -1.22, "HSE06": -1.19}}], "taking_off_an_atom": {"about": "The energy to take one atom of the surface into the gas, alone or with ligands from within 5 Å. PET-MAD-S ranked up to 12 unlike atoms that have enough within that reach, mostly with only their own and the nearest others, and DFT relaxed what the easiest of those left behind. That had no further search, so each value is an upper bound on its reaction's energy in this cell. A lone atom was taken from a modified site. Bonds and moves are net changes, since a like atom can drop into the hole. Only these products were tried.", "from_this_surface": [{"leaves_as": "ZrF₄(g)", "its_unpaired_electrons_in_r²SCAN+rVV10": 0, "energy_eV": {"r²SCAN+rVV10": 5.93, "RPBE": 2.64, "rev-vdW-DF2": 4.97, "HSE06": 4.72}, "methods_on_the_sign": "they agree", "bonds_cut": {"Zr–O": 7, "Zr–F": 4}, "net_bonds_gained_by_the_rest": {"Zr–O": 1}, "its_ligands": "It had none of its 4 ligands, and took 4 from other atoms.", "atoms_tried": 1, "largest_move_of_the_rest_Å": 1.6}, {"leaves_as": "H₂O(g)", "its_unpaired_electrons_in_r²SCAN+rVV10": 0, "energy_eV": {"r²SCAN+rVV10": 1.32, "RPBE": 0.45, "rev-vdW-DF2": 1.08, "HSE06": 1.02}, "methods_on_the_sign": "they agree", "bonds_cut": {"Zr–O": 2, "O–H": 1}, "net_bonds_gained_by_the_rest": {"Zr–F": 1}, "its_ligands": "It had 1 of its 2 ligands, and took 1 from other atoms.", "atoms_tried": 5, "largest_move_of_the_rest_Å": 2.23}]}, "the_modified_layer": {"about": "All in r²SCAN+rVV10, as means over each group. For the surface's own atoms, two numbers are the values before and after the modification. Bonds are judged by distance. A back bond joins two of the starting surface's atoms, other than H and terminal groups, and counts as broken once it's 25% longer or another atom has gone into it. ICOHP (more negative for a stronger covalent bond, and not a bond energy) and the bond order ICOBI come from our DFT code's own, still provisional projection, and compare only between bonds of the same elements. Bader's charges are left out where their basins are in doubt. Löwdin's depend on the projection, and show only trends.", "added_atoms": [{"atoms": "4 F, bonded to 1 Zr", "height_over_those_Å": 1.78, "Bader_charge_e": -0.76, "Löwdin_charge_e": -0.53, "F–Zr": {"length_Å": 1.999, "ICOHP_eV": -5.41, "ICOBI": 0.65}}, {"atoms": "4 H, bonded to 1 O", "height_over_those_Å": 0.94, "Bader_charge_e": 0.61, "Löwdin_charge_e": 0.42, "H–O": {"length_Å": 0.964, "ICOHP_eV": -9.28, "ICOBI": 0.78}}], "lowest_and_highest_added_atom_over_the_starting_top_Å": [0.21, 0.21], "mean_distance_to_the_nearest_like_added_atom_Å": {"H": 5.13, "F": 5.13}, "the_surface's_atoms": [{"atoms": "4 O, bonded to 1 H of the added atoms", "rise_Å": 0.03, "Bader_charge_e": [-1.25, -1.27], "change_of_Löwdin_charge_e": 0.0, "back_bonds_an_atom": {"before": 2.0, "kept": 2.0}, "kept_back_bonds": {"to": "Zr", "length_Å": [1.991, 2.145], "ICOHP_eV": [-6.25, -4.02], "ICOBI": [0.896, 0.5]}}, {"atoms": "4 Zr, bonded to 1 F of the added atoms", "rise_Å": 0.12, "Bader_charge_e": [2.65, 2.73], "change_of_Löwdin_charge_e": 0.1, "back_bonds_an_atom": {"before": 6.0, "kept": 6.0}, "kept_back_bonds": {"to": "O", "length_Å": [2.11, 2.171], "ICOHP_eV": [-4.6, -3.9], "ICOBI": [0.612, 0.494]}}], "broken_back_bonds_in_the_cell": 0}, "levels_eV": {"about": "The edges are the highest filled and lowest empty levels on the mesh, from the vacuum over the top face. The whole slab's are often states of its untreated back, so the upper half's take only levels with a third or more of their weight above about the starting slab's middle, and can jump by 1 eV or more as a level crosses that share. They are a thin slab's, which may be surface states, and aren't the bulk's ionisation energy or electron affinity.", "edges": {"r²SCAN+rVV10": {"before": {"whole_slab": [-7.09, -2.69], "upper_half": [-7.09, -2.69]}, "after": {"whole_slab": [-7.42, -3.11], "upper_half": [-7.53, -3.11]}}, "HSE06": {"before": {"whole_slab": [-7.84, -2.32], "upper_half": [-7.84, -2.32]}, "after": {"whole_slab": [-8.19, -2.77], "upper_half": [-8.21, -2.77]}}}, "rise_of_the_vacuum_level_over_the_held_atoms'_potential": {"r²SCAN+rVV10": 0.3, "RPBE": 0.32, "rev-vdW-DF2": 0.27, "HSE06": 0.33}}, "other_structures": {"others_that_r²SCAN+rVV10_relaxed_to_within_0.01_to_0.2_eV_a_cell": 4, "some_with_other_sites_or_bonds (which needn't be the next lowest)": [{"r²SCAN+rVV10_energy_above_this_one_eV_a_cell": 0.02, "added_atoms": "4 H bonded to 1 O; 2 F bonded to 1 Zr; 2 F bonded to 2 Zr. Broken bonds of the surface's own: 2."}]}, "structure": {"about": "Relaxed in r²SCAN+rVV10, in Cartesian Å, and without its 76 deepest atoms.", "cell": [[10.255, 0.0, 0.0], [0.0, 10.464, 0.0], [0.0, 0.0, 31.0]], "added": ["F 4.46 0.91 13.76", "F 9.58 6.14 13.76", "F 9.58 0.91 13.76", "F 4.46 6.14 13.76", "H 7.38 6.57 13.76", "H 2.25 1.34 13.75", "H 2.25 6.57 13.75", "H 7.38 1.34 13.75"], "others": ["H 3.55 8.42 13.50", "H 8.68 3.19 13.50", "H 8.68 8.42 13.50", "H 3.55 3.19 13.50", "O 2.92 8.96 13.02", "O 2.92 3.73 13.02", "O 8.04 8.96 13.02", "O 8.04 3.73 13.02", "H 0.98 10.08 12.91", "H 6.11 4.85 12.91", "H 6.11 10.08 12.91", "H 0.98 4.85 12.91", "O 7.24 6.40 12.82", "O 2.11 6.40 12.81", "O 2.12 1.17 12.81", "O 7.24 1.17 12.81", "O 0.47 9.53 12.29", "O 5.60 4.30 12.29", "O 5.60 9.53 12.29", "O 0.47 4.30 12.29", "Zr 3.85 0.23 11.98", "Zr 8.98 5.46 11.98", "Zr 8.98 0.23 11.98", "Zr 3.85 5.46 11.98", "Zr 1.68 8.02 11.48", "Zr 6.81 8.02 11.48", "Zr 1.68 2.79 11.48", "Zr 6.81 2.79 11.48", "O 10.19 1.71 11.19", "O 5.06 6.94 11.19", "O 5.06 1.71 11.19", "O 10.19 6.94 11.19", "O 3.23 9.22 10.49", "O 3.23 3.98 10.49", "O 8.35 9.22 10.49", "O 8.35 3.98 10.49", "O 7.86 1.28 10.30", "O 2.73 6.51 10.30", "O 2.73 1.28 10.30", "O 7.86 6.51 10.30", "O 6.01 8.76 9.62", "O 0.88 3.53 9.62", "O 0.88 8.76 9.62", "O 6.01 3.53 9.62"]}, "second_search": {"method": "A random sample of series was searched again, twice as hard and from another seed, with the same DFT. The rest of this record is the first search's.", "lowest_structure_in_r²SCAN+rVV10": "Back bonds broken in the cell: 4 (4 of them to the starting surface's bridging OH, NHₓ or F). Added atoms that lie beneath a neighbour, other than H on N, O or a halogen: 0. Still whole: 0 of the 4 HF. A structure with no broken back bond, and no added atom beneath a neighbour, is within 0.01 eV for each added atom, which is too near to rank. Formed, and still on the surface: 4 H₂O (4 bonded to an atom of the surface).", "mean_energy_of HF(g) → HF(surface, split or whole), eV": {"r²SCAN+rVV10": -1.55, "RPBE": -0.95, "rev-vdW-DF2": -1.37}, "rise_of_the_vacuum_level_eV": {"r²SCAN+rVV10": -0.12, "RPBE": -0.1, "rev-vdW-DF2": -0.12}}, "beyond_DFT": {"method": "The RPA is exact exchange and the random-phase approximation's correlation on PBEsol's orbitals, in our DFT code, as single points without spin on the r²SCAN+rVV10 structures, and rSE adds renormalised single excitations. The slabs have one shifted k-point, or 2×2 where that needed a large correction, and 10 Å or more of vacuum, and the response a cutoff of 200 eV, with our DFT code's own corrections for the mesh and that cutoff. A 2×2 mesh moved three such energies by at most 2%, and six with large corrections by 1 to 22% (about 0.02 eV at most). 400 eV moved three on Si(100) by about 1%. These values haven't been checked against measurements.", "k_mesh": "1×1", "reaction": "HF(g) → HF(surface, split or whole)", "mean_from_the_starting_surface_eV": {"RPA": -1.31, "RPA+rSE": -1.53}, "doubts": ["rSE may overbind on a metal with an empty d shell: against 13 measured adsorptions on TiO₂ it did so by a mean 29% (0.23 eV), where the plain RPA erred by 8%."]}, "run_times": ["r²SCAN+rVV10 relaxation of the starting surface in our DFT code, with other functionals' single points (120 atoms): 1,897 s on 16 vCPUs (Intel Xeon).", "r²SCAN+rVV10 relaxations of a gas in our DFT code, with other functionals' single points, 3 runs (2 to 5 atoms): 324 to 1,851 s each on 8 vCPUs (AMD EPYC, Intel Xeon).", "relaxations with the treatment undone, on the learned potential PET-MAD-S (1.6): 122 s on 16 vCPUs (AMD EPYC).", "HSE06 single points in our DFT code, from r²SCAN+rVV10's states (120 atoms): 1,622 s on 32 vCPUs (AMD EPYC 9755).", "basin hopping on the learned potentials PET-MAD-XS and PET-MAD-S (1.6), 4 runs (128 atoms): 2,092 to 3,268 s each on 16 vCPUs (AMD EPYC, Intel Xeon).", "r²SCAN+rVV10 relaxations of a coverage's candidates in our DFT code, with other functionals' single points, 2 runs (128 atoms): 2,145 to 5,779 s each on 16 vCPUs (AMD EPYC, Intel Xeon).", "relaxations with a learned potential, and not DFT, 3 runs (128 atoms): 2 to 36 s each on one shared H100.", "r²SCAN+rVV10 relaxations of the surfaces that products leave behind, in our DFT code, with other functionals' single points (125 atoms): 1,952 s on 16 vCPUs (AMD EPYC).", "HSE06 single points in our DFT code, from r²SCAN+rVV10's states (128 atoms): 99 s on one H100.", "the RPA on PBEsol's orbitals, in our DFT code, 2 runs (120 to 128 atoms): 44 to 45 s each on one H100.", "the RPA on PBEsol's orbitals, in our DFT code (2 atoms): 10 s on one H200.", "random changes to structures, with no calculation: 8 s on 4 vCPUs (Intel Xeon)."]}